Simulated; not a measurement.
{"formula": "C12H20S6", "space_group": "I4_1/a", "property": "effective masses", "method": {"name": "r²SCAN+rVV10 without spin–orbit coupling or phonons, as the bare bands' conductivity masses, averaged over each edge's carriers at 300 K", "program": "The DFT code and BoltzTraP2 26.3.1"}, "notes": ["A carrier's mass is the harmonic mean over directions.", "The distance to the next band is the least at one k-point, among the states within 0.1 eV of the edge.", "Coordinates of k are in the reciprocal axes of the conventional cell.", "The remaining notes are on the crystal's structure and ground state.", "In a crystal of molecules, the gap in r²SCAN+rVV10 was typically 35 to 45% narrower than by G₀W₀ in our tests."], "structure": {"origin_choice": 2, "cell": {"a": 8.858, "c": 20.043}, "sites": [["C", "16f", 0.0971, 0.1206, 0.1746], ["C", "16f", 0.1401, 0.4754, 0.5644], ["C", "16f", 0.1792, 0.0091, 0.2209], ["H", "16f", 0.0612, 0.0445, 0.4069], ["H", "16f", 0.0926, 0.4549, 0.7482], ["H", "16f", 0.0757, 0.4128, 0.5272], ["H", "16f", 0.1436, 0.059, 0.6517], ["H", "16f", 0.1742, 0.5002, -0.0044], ["S", "8e", 0, 0.25, 0.0191], ["S", "16f", 0.0336, 0.9912, 0.8752]], "relaxed_in": "r²SCAN+rVV10", "starting_structure": "a measured one from the Crystallography Open Database"}, "values": {"electron_mass_mₑ": 4.2, "electron_masses_by_direction_mₑ": {"in the ab plane": 3.2, "along c": 13}, "electron_density_of_states_mass_mₑ": 8.2, "effective_density_of_conduction_states_at_300_K_per_cm3": 5.9e+20, "conduction_bottom_at": "near k = (0.21, 0.48, 0.03)", "distance_to_the_next_conduction_band_eV": 0.0, "hole_mass_mₑ": 4.2, "hole_masses_by_direction_mₑ": {"in the ab plane": 5.4, "along c": 2.9}, "hole_density_of_states_mass_mₑ": 5.9, "effective_density_of_valence_states_at_300_K_per_cm3": 3.6e+20, "valence_top_at": "zone-boundary point k = (0, 0, 1)", "distance_to_the_next_valence_band_eV": 0.0}, "ground_state": {"method": "r²SCAN+rVV10", "program": "dft", "energy_above_hull_meV_per_atom": 104, "magnetic_order": "none"}, "notes_on_the_results": {"notes": ["Two bands meet at the valence top, to within 5 meV."], "on_the_method": {"known_error": "We have no test on crystals of molecules or on bands as narrow as its electrons' and holes', whose masses depend strongly on the functional, and whose real carriers often hop as small polarons."}}, "run_times": {"this_property": ["r²SCAN+rVV10 single point with band energies, 6 runs (76 atoms, 16 k-points): from 11 s (bands at 14 k-points) to 3.7 min (bands at 320 k-points) on 16 vCPUs, summing to 9.4 min.", "BoltzTraP2, band interpolation and Boltzmann transport (76 atoms, 13 bands, 353 irreducible k-points): 4 s on 4 vCPUs (AMD EPYC).", "Together these used 2.5 vCPU-hours."]}}